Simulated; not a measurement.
{"formula": "K2MnSnF6", "space_group": "R-3", "property": "band gap", "method": {"name": "HSE06, without phonons or spin–orbit coupling, but for the values that name the coupling", "program": "dft"}, "notes": ["Whether the gap is direct is judged in the zone of the magnetic cell, which is twice as large as the crystal's primitive cell and folds its bands.", "Excitations within a partly filled d shell can absorb light far below this gap.", "That is with the moments along c, and is only an estimate, since a magnet's band edges may be other states in the two methods.", "The remaining notes are on the crystal's structure and ground state.", "r²SCAN+U can choose the wrong magnetic order, or give one to a crystal that really has none."], "values": {"band_gap_eV": 4.1, "gap_type": "indirect", "least_direct_gap_eV": 4.15, "band_gap_with_spin_orbit_eV": 4.07, "sizes_of_the_largest_moments_within_atomic_spheres_μB": {"Mn": 4.27}}, "structure": {"cell": {"a": 6.274, "c": 14.706}, "sites": [["K", "6c", 0, 0, 0.2418], ["Mn", "3a", 0, 0, 0], ["Sn", "3b", 0, 0, 0.5], ["F", "18f", 0.0266, 0.4358, 0.7491]], "relaxed_in": "r²SCAN+U (U = 1.7 eV on Mn)", "starting_structure": "a calculated one from the Alexandria database"}, "ground_state": {"method": "r²SCAN+U", "program": "dft", "energy_above_hull_meV_per_atom": 95, "band_gap_eV": 3.25, "band_gap_with_spin_orbit_eV": 3.22, "magnetic_order": "antiferromagnetic"}, "notes_on_the_results": {"notes": ["The gap with spin–orbit coupling is HSE06's, less the 0.03 eV that the coupling takes from the gap in r²SCAN+U on this structure."], "on_the_method": {"known_error": "We have no test on such salts of divalent manganese, and in our tests on ten ionic halides without moments, to which it gave 4 to 6 eV, HSE06 was 1.1 to 2.6 eV narrower than the measured band gap."}}, "run_times": {"this_property": ["HSE06 single point with band energies (20 atoms, 18 k-points, bands at 7 k-points, spin-polarised): 38 s on 16 vCPUs (AMD EPYC)."]}}